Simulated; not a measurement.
{"formula": "PtIrI6Br", "space_group": "P312", "property": "effective masses", "method": {"name": "r²SCAN+rVV10 without spin–orbit coupling or phonons, as the bare bands' conductivity masses, averaged over each edge's carriers at 300 K", "program": "The DFT code and BoltzTraP2 26.3.1", "known_error": "In our tests against HSE06 with spin–orbit coupling, r²SCAN's mean masses were 8% off for the electrons of 12 semiconductors and 13% off for the holes of nine, which were mostly too light."}, "notes": ["A carrier's mass is the harmonic mean over directions.", "The distance to the next band is the least at one k-point, among the states within 0.1 eV of the edge.", "Spin–orbit coupling on its heavy atoms can change the masses markedly.", "Coordinates of k are in the reciprocal axes of the conventional cell.", "The remaining notes are on the crystal's structure and ground state.", "With spin–orbit coupling a gap in r²SCAN+rVV10 is usually too narrow, so it needn't be nearer the real one than the gap without."], "caution": "The crystal's structure or ground state is in some doubt; see the notes after the results.", "structure": {"cell": {"a": 6.808, "c": 8.12}, "sites": [["Pt", "1a", 0, 0, 0], ["Ir", "1c", "1/3", "2/3", 0], ["I", "6l", 0.018, 0.3356, 0.813], ["Br", "1f", "2/3", "1/3", 0.5]], "relaxed_in": "r²SCAN+rVV10", "starting_structure": "a calculated one from the Alexandria database"}, "values": {"electron_mass_mₑ": 1.7, "electron_masses_by_direction_mₑ": {"in the ab plane": 2.1, "along c": 1.2}, "electron_density_of_states_mass_mₑ": 4.3, "effective_density_of_conduction_states_at_300_K_per_cm3": 2.2e+20, "conduction_bottom_at": "near k = (0.16, 0.16, 0.41)", "distance_to_the_next_conduction_band_eV": 0.0, "hole_mass_mₑ": 0.48, "hole_masses_by_direction_mₑ": {"in the ab plane": 0.57, "along c": 0.37}, "hole_density_of_states_mass_mₑ": 0.48, "effective_density_of_valence_states_at_300_K_per_cm3": 8.2e+18, "valence_top_at": "Γ", "distance_to_the_next_valence_band_eV": 0.5}, "ground_state": {"method": "r²SCAN+rVV10", "program": "dft", "energy_above_hull_meV_per_atom": 70, "magnetic_order": "none"}, "notes_on_the_results": {"notes": ["The remaining notes are on the crystal's structure and ground state.", "In our tests on compounds of Rh, Ir, Pd, Pt or Au with oxygen or a halogen, so narrow a gap in r²SCAN+rVV10 was typically 45 to 65% narrower than HSE06's, which may itself be too wide."]}, "run_times": {"this_property": ["r²SCAN+rVV10 single point with band energies, 3 runs (9 atoms, 81 k-points): from 26 s (bands at 1 k-point) to 36 s (bands at 27 k-points) on 4 vCPUs (Intel Xeon), summing to 95 s.", "r²SCAN+rVV10 single point with band energies, 4 runs (9 atoms, 81 k-points): from 15 s (bands at 260 k-points) to 41 s (bands at 320 k-points) on 16 vCPUs, summing to 1.9 min.", "BoltzTraP2, band interpolation and Boltzmann transport (9 atoms, 4 bands, 437 irreducible k-points): 14 s on 4 vCPUs (Intel Xeon).", "Together these used 38 vCPU-minutes."]}}